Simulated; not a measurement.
{"material": "Zr₃Cu₄Si₂ on AlGaN₂(0001)", "family": "contacts to nitride semiconductors", "design": {"semiconductor": "AlGaN2", "face": "(0001)", "contact": "Zr3Cu4Si2"}, "name": "Zr₃Cu₄Si₂ on AlGaN₂(0001)", "semiconductor": "AlGaN2", "semiconductor_face": "(0001)", "contact": "Zr3Cu4Si2", "contact_structure": "relaxed from COD 1539121", "contact_space_group": "P-62m", "spin": "none, so any magnetic order is left out", "terminating_element": null, "segregated_element": null, "method": "Periodic cells of alternating semiconductor and contact, each with two interfaces and its own orientation of the contact, which takes the strain. The learned potential PET-MAD chose each cell's endings and arrangement. Our DFT code then relaxed all but the semiconductor's middle in r²SCAN (PAW, 480 eV). A barrier joins r²SCAN's Fermi level to the bulk's HSE06 band edges through the electrostatic potential in that middle, with spin–orbit coupling in the valence edge. It is the named face's, and the interface energy is the mean of that face's and the opposite one's. The interface energy is against the bulk semiconductor and the strained contact, whose strain energy is the learned potential's, at the chemical potentials given, which are in the middle of any range that is left free, and against the pure element for any added atoms. That with no reservoir has each cell at the potentials that favour it least, of those that the two crystals allow with the difference between the two mixed elements held as given. A relaxation has settled once its forces are under 0.12 eV/Å and the next step promises under 0.03 eV, or once they are under 0.35 eV/Å and two steps have gained under 0.03 eV.", "check_against_measurements": {"summary": "This method failed its comparison with measurements on such contacts. Against published electron barriers of 13 contacts on GaN and AlN, it was 1.16 eV off (root mean square), though studies of n-type and p-type layers differ by more than that among themselves. Within one study, the difference between two contacts was 1.00 eV off, which is worse than the 0.42 eV of predicting none. AlGaN₂, BN, most compounds and interface energies are unchecked. That comparison came before the search was made to favour stoichiometric faces, and a rerun of most of its cases was still worse than predicting none. The calculated gaps of GaN and AlN are 3.15 and 5.61 eV, against a measured 3.43 (Liu et al., MRS Proceedings) and 6.02 (Physical Review B 82, 075208, 2010). So these values are this method's, and aren't known to be a real contact's.", "properties": {}}, "notes": ["across this face the ordered alloy is a stack of pure planes, and each face is tried with only three of its four endings, so which parent compound's layer the contact meets, and a surplus of up to a plane, needn't be a preference", "on this polar face the barrier is rough, as the potential's slope in the semiconductor's middle is followed in a straight line to the face", "every interface is clean and at 0 K; the search lets the outer 3 to 4 Å of each crystal mix, which for a reactive metal can take up most or all of the contact, as that may be only 11 Å thick", "the search is short and can miss the lowest arrangement, and the barriers have no image lowering or band bending", "the k-mesh is shifted to leave out the zone's centre, so states at a band's very edge aren't sampled; a negative barrier means that the Fermi level lies in the band, and its size is rough", "VASP supplied the band edges' small steps from the k-mesh to the true extrema, and the spin–orbit shift", "the two mixed elements' chemical potentials differ as the energies of formation of AlN and GaN do, or as nearly as the contact allows", "in choosing the cells, any more or less N than a stoichiometric face has was priced at whichever end of the semiconductor's range of chemical potentials favours it least", "AlGaN₂ is an ordered crystal, which stands for the alloy with equal parts", "the search could add or remove outer atoms, so the element that meets the contact needn't be the one that usually ends this face"], "caution": "Some of these results are doubtful; see the notes after them.", "electron_barrier_eV": 2.21, "hole_barrier_eV": 1.97, "hse06_band_gap_eV": 4.18, "interface_energy_J_per_m2": -0.5, "interface_energy_with_no_reservoir_J_per_m2": 1.04, "values_are": "means over the cells", "cells_without_a_result": 0, "barrier_standard_error_eV": 0.27, "barrier_standard_error_is": "from the 0.27 eV by which such a contact's cells usually scatter", "chemical_potentials_against_the_elements_eV": {"Al": -2.6, "Ga": -0.65, "N": -0.65, "Zr": -0.57, "Cu": -0.42, "Si": -0.85}, "cells": [{"contact_face": "(0001)", "contact_strains_percent": [-0.6, -0.6], "area_angstrom2": 34.3, "formula": "Al16Cu12Ga16N37Si6Zr12", "electron_barrier_eV": 2.21, "hole_barrier_eV": 1.97, "interface_energy_J_per_m2": -0.5, "rough_electron_barrier_at_the_opposite_face_eV": 0.36, "k_mesh": [6, 6, 1], "largest_force_eV_per_angstrom": 0.073, "relaxation_settled": true, "thickest_mixed_layer_angstrom": 0.7, "contact_atoms": 30, "contact_atoms_over_3.6_angstrom_from_the_semiconductors": 15, "structure_from_the_learned_potential": {"lattice_angstrom": [[6.291, 0.0, 0.0], [-3.145, 5.448, 0.0], [1.894, 0.288, 35.586]], "species": ["Cu", "Cu", "Cu", "Si", "Si", "N", "Zr", "Zr", "Zr", "N", "N", "N", "N", "Ga", "Ga", "Ga", "Ga", "N", "N", "N", "N", "Al", "Al", "Al", "Al", "N", "N", "N", "N", "Ga", "Ga", "Ga", "Ga", "N", "N", "N", "N", "Al", "Al", "Al", "Al", "N", "N", "N", "N", "Ga", "Ga", "Ga", "Ga", "N", "N", "N", "N", "Al", "Al", "Al", "Al", "N", "N", "N", "N", "Ga", "Ga", "Ga", "Ga", "N", "N", "N", "N", "Al", "Al", "Al", "Al", "N", "N", "N", "N", "Zr", "Zr", "Zr", "Cu", "Si", "Si", "Cu", "Cu", "Cu", "Zr", "Zr", "Zr", "Cu", "Si", "Si", "Cu", "Cu", "Cu", "Zr", "Zr", "Zr", "Cu"], "cartesian_positions_angstrom": [[0.5, 2.865, -14.613], [-1.935, 4.276, -14.582], [3.62, 0.192, -14.547], [-0.31, 0.612, -14.349], [2.805, 2.415, -14.322], [-0.328, 4.21, -13.087], [-1.366, 2.444, -12.595], [1.801, 4.225, -12.488], [1.764, 0.595, -12.402], [3.157, 5.397, -10.688], [1.569, 2.747, -10.665], [3.105, 0.04, -10.567], [4.736, 2.691, -10.491], [0.035, 1.783, -9.881], [3.13, 1.843, -9.852], [-1.582, 4.499, -9.837], [1.533, 4.574, -9.785], [0.016, 1.802, -7.937], [3.138, 1.825, -7.914], [-1.575, 4.537, -7.908], [1.568, 4.548, -7.892], [4.723, 2.716, -7.32], [3.13, 0.013, -7.3], [1.572, 2.719, -7.3], [0.009, 0.001, -7.297], [-0.001, 0.0, -5.434], [-1.57, 2.721, -5.447], [3.142, 0.003, -5.435], [1.569, 2.726, -5.436], [1.57, 4.543, -4.746], [3.146, 1.82, -4.748], [-1.574, 4.537, -4.748], [-0.001, 1.817, -4.745], [1.573, 4.54, -2.798], [3.145, 1.816, -2.798], [-1.573, 4.54, -2.798], [0.0, 1.816, -2.798], [0.0, 0.0, -2.226], [-1.573, 2.724, -2.226], [3.145, 0.0, -2.226], [1.573, 2.724, -2.226], [0.0, 0.0, -0.334], [-1.573, 2.724, -0.334], [3.145, 0.0, -0.334], [1.573, 2.724, -0.334], [1.573, 4.54, 0.334], [3.145, 1.816, 0.334], [-1.573, 4.54, 0.334], [0.0, 1.816, 0.334], [1.573, 4.54, 2.3], [3.145, 1.816, 2.3], [-1.573, 4.54, 2.3], [0.0, 1.816, 2.3], [0.0, 0.0, 2.872], [-1.573, 2.724, 2.872], [3.145, 0.0, 2.872], [1.573, 2.724, 2.872], [-0.005, 0.004, 4.767], [-1.574, 2.725, 4.773], [3.144, -0.004, 4.767], [1.576, 2.727, 4.767], [1.572, 4.541, 5.432], [3.143, 1.81, 5.423], [-1.579, 4.546, 5.424], [0.006, 1.819, 5.424], [1.572, 4.54, 7.402], [3.147, 1.798, 7.394], [0.014, 1.827, 7.395], [-1.59, 4.547, 7.395], [-1.573, 2.724, 7.908], [1.594, 2.731, 7.978], [-0.005, 5.426, 7.978], [6.273, 0.015, 7.979], [4.715, 2.723, 9.783], [-0.053, 5.366, 9.875], [1.669, 2.72, 9.876], [6.244, 0.088, 9.877], [-1.692, 4.538, 10.818], [0.056, 1.921, 10.82], [3.206, 1.716, 10.821], [1.569, 4.537, 10.852], [1.566, 0.909, 13.012], [4.714, 2.726, 13.059], [5.443, 0.384, 13.116], [0.084, 4.528, 13.117], [2.32, 3.261, 13.118], [-2.108, 4.548, 15.078], [3.396, 1.359, 15.08], [0.264, 2.274, 15.081], [1.566, 4.542, 15.131], [1.564, 0.91, 17.092], [4.713, 2.727, 17.087], [5.485, 0.43, 17.086], [2.34, 3.203, 17.087], [0.022, 4.539, 17.087], [-2.091, 4.54, 19.116], [3.4, 1.371, 19.1], [0.246, 2.26, 19.116], [1.568, 4.545, 19.057]]}, "structure_relaxed_in_r2scan": {"lattice_angstrom": [[6.291, 0.0, 0.0], [-3.145, 5.448, 0.0], [1.85, 0.45, 35.55]], "species": ["Cu", "Cu", "Cu", "Si", "Si", "N", "Zr", "Zr", "Zr", "N", "N", "N", "N", "Ga", "Ga", "Ga", "Ga", "N", "N", "N", "N", "Al", "Al", "Al", "Al", "N", "N", "N", "N", "Ga", "Ga", "Ga", "Ga", "N", "N", "N", "N", "Al", "Al", "Al", "Al", "N", "N", "N", "N", "Ga", "Ga", "Ga", "Ga", "N", "N", "N", "N", "Al", "Al", "Al", "Al", "N", "N", "N", "N", "Ga", "Ga", "Ga", "Ga", "N", "N", "N", "N", "Al", "Al", "Al", "Al", "N", "N", "N", "N", "Zr", "Zr", "Zr", "Cu", "Si", "Si", "Cu", "Cu", "Cu", "Zr", "Zr", "Zr", "Cu", "Si", "Si", "Cu", "Cu", "Cu", "Zr", "Zr", "Zr", "Cu"], "cartesian_positions_angstrom": [[0.557, 2.686, -14.609], [-1.915, 4.109, -14.603], [3.682, 0.017, -14.538], [-0.276, 0.462, -14.389], [2.867, 2.23, -14.372], [-0.23, 4.078, -13.135], [-1.315, 2.328, -12.598], [1.913, 4.014, -12.543], [1.82, 0.404, -12.456], [3.157, 5.432, -10.64], [1.564, 2.811, -10.599], [3.071, 0.066, -10.546], [4.729, 2.709, -10.494], [0.041, 1.812, -9.883], [3.113, 1.875, -9.867], [-1.597, 4.514, -9.827], [1.521, 4.633, -9.82], [0.008, 1.826, -7.916], [3.131, 1.846, -7.898], [-1.582, 4.551, -7.881], [1.558, 4.576, -7.891], [4.716, 2.731, -7.319], [3.126, 0.032, -7.307], [1.566, 2.747, -7.313], [-0.002, 0.02, -7.305], [-0.004, 0.011, -5.424], [-1.573, 2.73, -5.432], [3.138, 0.014, -5.425], [1.567, 2.74, -5.429], [1.566, 4.553, -4.75], [3.141, 1.83, -4.752], [-1.576, 4.547, -4.753], [-0.002, 1.827, -4.75], [1.573, 4.54, -2.798], [3.145, 1.816, -2.798], [-1.573, 4.54, -2.798], [0.0, 1.816, -2.798], [0.0, 0.0, -2.226], [-1.573, 2.724, -2.226], [3.145, 0.0, -2.226], [1.573, 2.724, -2.226], [0.0, 0.0, -0.334], [-1.573, 2.724, -0.334], [3.145, 0.0, -0.334], [1.573, 2.724, -0.334], [1.573, 4.54, 0.334], [3.145, 1.816, 0.334], [-1.573, 4.54, 0.334], [0.0, 1.816, 0.334], [1.573, 4.54, 2.3], [3.145, 1.816, 2.3], [-1.573, 4.54, 2.3], [0.0, 1.816, 2.3], [0.0, 0.0, 2.872], [-1.573, 2.724, 2.872], [3.145, 0.0, 2.872], [1.573, 2.724, 2.872], [-0.005, 0.001, 4.758], [-1.573, 2.722, 4.762], [3.144, -0.008, 4.758], [1.578, 2.724, 4.758], [1.572, 4.537, 5.438], [3.144, 1.805, 5.429], [-1.58, 4.542, 5.429], [0.007, 1.817, 5.429], [1.572, 4.535, 7.397], [3.149, 1.79, 7.384], [0.014, 1.824, 7.384], [-1.594, 4.541, 7.384], [-1.574, 2.718, 7.919], [1.596, 2.725, 7.986], [-0.008, 5.418, 7.986], [6.272, 0.012, 7.988], [4.716, 2.716, 9.786], [-0.067, 5.346, 9.866], [1.685, 2.706, 9.865], [6.242, 0.095, 9.868], [-1.723, 4.529, 10.827], [0.072, 1.941, 10.826], [3.222, 1.68, 10.824], [1.57, 4.532, 10.887], [1.572, 0.899, 13.004], [4.717, 2.713, 13.059], [5.452, 0.372, 13.104], [0.088, 4.522, 13.105], [2.324, 3.25, 13.103], [-2.13, 4.531, 15.043], [3.42, 1.322, 15.046], [0.279, 2.288, 15.044], [1.573, 4.53, 15.116], [1.569, 0.9, 17.055], [4.72, 2.714, 17.055], [5.495, 0.428, 17.055], [2.35, 3.185, 17.056], [0.018, 4.531, 17.053], [-2.105, 4.525, 19.074], [3.409, 1.341, 19.065], [0.257, 2.255, 19.079], [1.57, 4.531, 19.035]]}}], "notes_on_the_results": {"notes": ["in cell 1 the two interfaces together hold much more N than the semiconductor's formula gives, as the search could add and remove atoms; a real contact with less N to draw on could have another barrier", "a negative interface energy may mean that the two crystals gain by reacting, or may come from where a free chemical potential was put in its range. The barrier is that of the arrangements found, and another search could give a different one", "the search could add or remove atoms at the chemical potentials given, as if from a reservoir, and the interface energy includes what that gained; had the two crystals been their only source, with pure elements left over or the alloy's proportions shifted, the same cells would give 1.04 J/m², or less if those elements reacted in turn"]}, "run_times": ["structure search with the learned potential PET-MAD (99 atoms): 449 s on 16 vCPUs (AMD EPYC).", "r²SCAN relaxation in our DFT code (99 atoms): 445 s on 16 vCPUs (AMD EPYC).", "r²SCAN single point in our DFT code (99 atoms): 313 s on 16 vCPUs (AMD EPYC)."]}